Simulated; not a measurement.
{"formula": "Li5ReO6", "space_group": "C2/m", "property": "point defect", "of": {"defect": "interstitial Li"}, "method": {"name": "r²SCAN supercell at one k-point, searched from several starting structures in PBEsol, corrected for its size, and set against HSE06's band edges", "program": "VASP 6.6.1, with our DFT code for the band edges and the permittivity, and pydefect 0.10.1 for the correction"}, "notes": ["Charges from +1 to −1 were calculated, in a supercell of 96 atoms whose images lie 10.0 Å apart. There, at one mean-value k-point, away from Γ, VASP relaxed six defect structures with PBEsol, and then, with r²SCAN, the best at each charge that the defect held. A relaxation stops, often at its first step in the second functional, once it is predicted to gain under 4 meV more in the first or 8 meV in the second, and that gain is counted. One that runs out of steps may have up to 50 meV left. The size correction (after Kumagai and Oba) uses a static permittivity of 18 to 25 by axis.", "Only its likeliest places were calculated, so a lower one may have been missed. Only the nearest neighbours are listed, so longer bonds may be left out. HSE06 often makes so wide a gap too narrow, by a few tenths of an eV or, in the widest, by over 2 eV, so levels may lie further from one edge or both than is given, and one just inside the true gap may be missed. The edges' error also passes into the formation energies of charged states, and of those with a shallow or localised carrier.", "The remaining notes are on the crystal's structure and ground state.", "The gap in r²SCAN is typically 20 to 30% too narrow, by our tests."], "values": {"host_band_gap_eV": 3.6, "stable_charges": [1, 0], "further_charges_may_be_stable": true, "transition_levels": [{"charges": "+1/0", "above_valence_band_eV": 2.75, "below_conduction_band_eV": 0.85, "kind": "electron localised at the defect"}], "formation_energy_with_fermi_level_at_valence_band_top_eV": {"+1": -2.45, "0": 0.3}, "formation_energy_with_fermi_level_in_mid_gap_eV": -0.65, "growth_for_these_energies": {"favours_the_defect": "most", "chemical_potentials_from_elements_at_0_K_eV": {"Li": -1.42}, "in_equilibrium_with": ["elemental Re", "solid Li₂O from the Materials Project"]}, "opposite_growth": {"chemical_potentials_from_elements_at_0_K_eV": {"Li": -2.89}, "in_equilibrium_with": ["O₂ gas at 1000 K and 1 bar", "solid LiReO₄ from the Materials Project"], "adds_to_formation_energy_eV": 1.47}, "unpaired_electrons": {"+1": 0, "0": 1}, "capture_of_a_carrier": {"charge_before": 0, "captures": "hole", "zero_phonon_line_eV": 2.75, "relaxation_energy_eV": 0.85, "mean_phonon_energy_meV": 86, "huang_rhys_factor": 10.0, "classical_barrier_to_nonradiative_capture_eV": 1.06, "emission_peak_if_radiative_eV": 1.9, "emission_width_at_300_K_eV": 0.66}}, "structure": {"cell": {"a": 5.029, "b": 8.676, "c": 4.997, "beta": 110.03}, "sites": [["Li", "2a", 0, 0, 0], ["Li", "4g", 0, 0.3233, 0], ["Li", "4h", 0, 0.1663, 0.5], ["Re", "2d", 0, 0.5, 0.5], ["O", "4i", 0.2717, 0, 0.7266], ["O", "8j", 0.2304, 0.3468, 0.734]], "relaxed_in": "r²SCAN", "starting_structure": "a measured one from the Crystallography Open Database"}, "ground_state": {"method": "r²SCAN", "program": "our DFT code", "energy_above_hull_meV_per_atom": 0, "magnetic_order": "none"}, "notes_on_the_results": {"notes": ["Aligned by the mean electrostatic potential, HSE06's valence-band top lies 0.75 eV below r²SCAN's, and its conduction-band bottom 0.28 eV above r²SCAN's, whose gap is 2.57 eV with the supercell's settings. These values leave out spin–orbit coupling, which narrows the ground state's gap by 0.08 eV. Unless it is said below, a deep level stays put while those edges move, so its depth changes by that edge's shift.", "At the level (+1/0) the electron is localised on a single Re (one with 6 O neighbours). Its energy is taken from the orbital that it fills, in the distorted cell with that orbital empty, since r²SCAN would spread it out, and moves with the conduction-band bottom from r²SCAN to HSE06. It isn't known whether the defect can turn negative, since no starting structure put a second electron into the first one's distortion.", "At a charge of +1, it has 4 O at 1.81 to 1.86 Å and 4 Li at 2.11 to 2.16 Å. At a charge of 0 the defect has the localised electron. 61% of its orbital is on one Re, with 32% in all on four O nearby. The Re's 6 bonds to O, of 1.87 to 1.92 Å, lengthen by between 0.00 and 0.07 Å.", "From its element at 0 K, whatever else that would form, it costs 1.42 eV less.", "At a charge of 0 the defect can capture a hole from the valence-band top, which frees 2.75 eV. The atoms then move, by 1.0 amu^½ Å in mass-weighted distance, and give 0.85 eV to phonons, so the emission peaks at 1.90 eV. Of that relaxation, 0.37 eV is the correction for the cell's size, mostly for the ions' polarisation beyond it. The motion and its forces are only those within the cell. By the forces that set off that motion, the phonons' mean energy is 86 meV, and so the Huang–Rhys factor is 10.0. That makes the band 0.64 eV wide at half its height in the cold, and 0.66 eV at 300 K. The two states' parabolas cross 1.1 eV up, which is the classical barrier to capture without light. Any error in HSE06's gap passes into these energies. Stiff modes rule the phonons' mean energy, so the Huang–Rhys factor is a lower bound. The hole is taken from its band's edge, though by this method it first traps itself in this crystal, by 0.87 eV, which would lower the zero-phonon line by as much. In our tests in GaN, this method's emission peaks were 0.15 to 0.9 eV too low.", "By this method an electron also traps itself in the perfect crystal, by 0.51 eV, so no more than the rest of its depth binds it to the defect.", "O₂ is taken as no richer than at 1000 K and 1 bar, and all else is at 0 K. With the Fermi level less than 2.45 eV above the valence-band top its energy is below zero, so it would form until it had pushed the Fermi level back."], "on_the_method": {"known_error": "This sort of defect wasn't checked systematically, but donors' levels deeper than 0.1 eV were 0.4 eV from measured ones on average, and anion vacancies' 0.6 eV; formation energies were 0.5 eV off for Schottky and Frenkel pairs, nearly all in halides, and a like calculation of neutral oxygen vacancies was 0.8 eV off."}}, "run_times": {"this_property": ["Our DFT code, r²SCAN single point (12 atoms, 100 k-points): 5 s on 4 vCPUs (AMD EPYC).", "Our DFT code, HSE06 single point with band energies (12 atoms, 100 k-points, bands at 6 k-points): 57 s on 16 vCPUs (Intel Xeon).", "Our DFT code, r²SCAN single point with band energies (12 atoms, 6×6×6 k-mesh, bands at 4 k-points): 5 s on 4 vCPUs (AMD EPYC).", "Our DFT code, r²SCAN DFPT Γ-point phonons, permittivity and Born charges with their ground state (12 atoms, 135 k-points, further k-points of its own for the field's response): 17 s on 16 vCPUs (AMD EPYC).", "pydefect, finite-size charge corrections, 14 runs: 2 to 5 s each on 4 vCPUs (AMD EPYC), summing to 41 s.", "Its runs, timed or not, include those on the perfect crystal, and any on an element, but not those behind its hull of competing phases."]}}